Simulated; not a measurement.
{"series": "The Σ37 (743)[-111] symmetric tilt boundary in fcc crystals", "what_changes": "the crystal", "about": "These values are gathered from the members' own records, and the series may have further members that aren't given here. A pair of members is compared in the methods that have both. The methods disagree on it if two put it in opposite orders, each by more than any stated margin, and it's otherwise too close to tell if one is within that margin. Signs are counted likewise. A percentage is null where the mean size is within the margin. Agreement between methods doesn't show that they're right.", "quantities": [{"quantity": "the boundary's energy, in J/m²", "methods_and_checks": ["DFT at 0 K in the DFT code, on the lowest form that a search with potentials found, but for any that was set aside. r²SCAN relaxed it, and PBEsol and RPBE are single points, scaled to their own bulk volumes. The parted faces keep the boundary's repeat, with no larger reconstruction, and may keep part of the boundary. This sort missed its lab check, of clean boundaries in metals. The median of three of our higher-energy boundaries stood for a polycrystal. The energies were measured hot, and ours are at 0 K. Works of separation are unchecked."], "members": [{"member": "Al", "r²SCAN": 0.642, "PBEsol": 0.545, "RPBE": 0.479}, {"member": "Rh", "r²SCAN": 1.375, "PBEsol": 1.536, "RPBE": 1.248}], "agreement": {"margin": 0.02, "all methods": {"on_each_member's_sign": {"agree": 2, "disagree": 0}, "on_each_pair's_order": {"agree": 1, "disagree": 0}}, "PBEsol against r²SCAN": {"on_each_member's_sign": {"agree": 2, "disagree": 0}, "on_each_pair's_order": {"agree": 1, "disagree": 0}, "mean_difference": 0.032, "mean_absolute_difference_as_percent_of_the_mean_size": 12.8, "mean_absolute_difference_in_changes_between_members_as_percent_of_their_mean_size": 35.2}, "RPBE against r²SCAN": {"on_each_member's_sign": {"agree": 2, "disagree": 0}, "on_each_pair's_order": {"agree": 1, "disagree": 0}, "mean_difference": -0.145, "mean_absolute_difference_as_percent_of_the_mean_size": 14.4, "mean_absolute_difference_in_changes_between_members_as_percent_of_their_mean_size": 4.9}}}, {"quantity": "the work of separation, in J/m²", "methods_and_checks": ["DFT at 0 K in the DFT code, on the lowest form that a search with potentials found, but for any that was set aside. r²SCAN relaxed it, and PBEsol and RPBE are single points, scaled to their own bulk volumes. The parted faces keep the boundary's repeat, with no larger reconstruction, and may keep part of the boundary. This sort missed its lab check, of clean boundaries in metals. The median of three of our higher-energy boundaries stood for a polycrystal. The energies were measured hot, and ours are at 0 K. Works of separation are unchecked."], "members": [{"member": "Al", "r²SCAN": 1.55, "PBEsol": 1.72, "RPBE": 1.28}, {"member": "Rh", "r²SCAN": 3.94, "PBEsol": 4.23, "RPBE": 3.06}], "agreement": {"margin": 0.04, "all methods": {"on_each_member's_sign": {"agree": 2, "disagree": 0}, "on_each_pair's_order": {"agree": 1, "disagree": 0}}, "PBEsol against r²SCAN": {"on_each_member's_sign": {"agree": 2, "disagree": 0}, "on_each_pair's_order": {"agree": 1, "disagree": 0}, "mean_difference": 0.23, "mean_absolute_difference_as_percent_of_the_mean_size": 8.4, "mean_absolute_difference_in_changes_between_members_as_percent_of_their_mean_size": 5.0}, "RPBE against r²SCAN": {"on_each_member's_sign": {"agree": 2, "disagree": 0}, "on_each_pair's_order": {"agree": 1, "disagree": 0}, "mean_difference": -0.575, "mean_absolute_difference_as_percent_of_the_mean_size": 20.9, "mean_absolute_difference_in_changes_between_members_as_percent_of_their_mean_size": 25.5}}}, {"quantity": "the excess volume, in Å³/Å²", "methods_and_checks": ["DFT at 0 K in the DFT code, on the lowest form that a search with potentials found, but for any that was set aside. r²SCAN relaxed it, and PBEsol and RPBE are single points, scaled to their own bulk volumes. The parted faces keep the boundary's repeat, with no larger reconstruction, and may keep part of the boundary. This sort missed its lab check, of clean boundaries in metals. The median of three of our higher-energy boundaries stood for a polycrystal. The energies were measured hot, and ours are at 0 K. Works of separation are unchecked."], "members": [{"member": "Al", "r²SCAN": 0.41}, {"member": "Rh", "r²SCAN": 0.26}]}]}